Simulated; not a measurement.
{"formula": "MnFeAlS4", "space_group": "P4_122", "property": "electric field gradients and quadrupole couplings", "method": {"name": "r²SCAN", "program": "dft", "known_error": "In our tests on 74 crystals, none a known magnet or with a U, 83 quadrupole couplings lay typically 10% from the measured ones, but small ones can be far off, and in four salts with nearly degenerate d orbitals Fe's Mössbauer splittings were mostly 1.6 to 3 times too large."}, "notes": ["The gradients are for atoms at rest. Vzz is the tensor's principal value of largest size. A coupling is the size of eQVzz/h, for the isotope's tabulated quadrupole moment Q (Stone, IAEA, INDC(NDS)-0833, 2021). A site's number counts its element's sites in the structure's order.", "The gradients are those of the magnetic state, whose order, uneven filling of the orbitals or slight distortion can give a site a gradient or an asymmetry that the structure's symmetry forbids. Where it makes a site's atoms differ, the largest is given. An NQR line leaves out the hyperfine field of that order, which would split it.", "The remaining notes are on the crystal's structure and ground state.", "r²SCAN's large moments can open a gap in a chalcogenide or pnictide of Fe, Co or Ni that is really a metal, as FeSe is, though a real gap may also be over twice as wide.", "r²SCAN can choose the wrong magnetic order, or give one to a crystal that really has none."], "structure": {"cell": {"a": 7.162, "c": 10.089}, "sites": [["Mn", "4c", 0.2527, 0.2527, 0.375], ["Fe", "4a", 0, 0.2439, 0], ["Al", "4b", 0.5, 0.2495, 0], ["S", "8d", 0.0167, 0.2537, 0.7563], ["S", "8d", 0.2522, 0.4793, 0.9887]], "relaxed_in": "r²SCAN", "starting_structure": "a calculated one from the Open Quantum Materials Database"}, "values": {"sites": {"Mn": {"Vzz_1e21_V_per_m2": 0.159, "asymmetry": 0.6, "isotope": "55Mn", "quadrupole_coupling_size_MHz": 1.27, "highest_NQR_line_MHz": 0.358}, "Fe": {"Vzz_1e21_V_per_m2": -0.9, "asymmetry": 0.73}, "Al": {"Vzz_1e21_V_per_m2": -0.28, "asymmetry": 0.15, "Vzz_axis": "at 14° to its shortest bond (to S)", "isotope": "27Al", "quadrupole_coupling_size_MHz": 1.0, "highest_NQR_line_MHz": 0.3}, "S1": {"Vzz_1e21_V_per_m2": 0.94, "asymmetry": 0.4, "isotope": "33S", "quadrupole_coupling_size_MHz": 1.58, "highest_NQR_line_MHz": 0.81}, "S2": {"Vzz_1e21_V_per_m2": -0.78, "asymmetry": 0.56, "isotope": "33S", "quadrupole_coupling_size_MHz": 1.32, "highest_NQR_line_MHz": 0.692}}}, "ground_state": {"method": "r²SCAN", "program": "dft", "energy_above_hull_meV_per_atom": 35, "magnetic_order": "ferrimagnetic"}, "notes_on_the_results": {"notes": ["By Löwdin's projections, Al's p orbital along the axis of Vzz holds 0.57 electrons, and the two across it 0.57 each on average. These counts move charge from anions to cations, so they compare only between sites with like neighbours, and to about 0.03 electron. In our tests an imbalance of under 0.2 electron followed the gradient poorly."]}, "run_times": {"this_property": ["r²SCAN single point with electric field gradients, 2 runs (28 atoms, spin-polarised): 79 s (96 k-points) and 1.7 min (245 k-points) on 16 vCPUs (AMD EPYC).", "r²SCAN single point (28 atoms, 245 k-points, spin-polarised): 2.2 min on 16 vCPUs (AMD EPYC).", "Together these used 84 vCPU-minutes."]}}